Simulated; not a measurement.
{"title": "On β-ZrF₄(-111), one Zr atom takes 4 Br in exchange for the surface's halide", "sort": "ligand exchange", "process": "A model of a step in thermal atomic layer etching. Materials and reagents are varied systematically, so this pair needn't be a known or workable etch.", "surface": "β-ZrF₄(-111). The reacting atom is one of the top Zr atoms, chosen for its low coordination. It starts with 6 F as neighbours, of which 1 F is terminal.", "notation": "Each energy is that of its equation's right side less the left, so it's negative where energy is released. What isn't in square brackets is a gas.", "series": [{"series": "On fluorides and fluorinated surfaces, a metal atom takes 4 Br in exchange for the surface's halide", "what_changes": "the surface", "here": "β-ZrF₄(-111)"}, {"series": "On surfaces of ZrF₄, a metal atom takes 4 Br in exchange for the surface's halide", "what_changes": "the face or the site", "here": "β-ZrF₄(-111)"}, {"series": "On β-ZrF₄(-111), one Zr atom takes 4 of an anionic ligand in exchange for the surface's halide", "what_changes": "the ligand", "here": "Br"}, {"series": "On β-ZrF₄(-111), one Zr atom takes one Br after another", "what_changes": "their number", "here": 4}, {"series": "On fluorides and fluorinated surfaces, a metal atom takes as many Br as its valence", "what_changes": "the surface", "here": "β-ZrF₄(-111)"}], "method": {"slab": "The slab was cut from the crystal, at r²SCAN+rVV10's lattice, as a stoichiometric and nonpolar one whose ending the learned potential PET-MAD chose. Both its sides were relaxed in r²SCAN+rVV10 before its lowest atoms were held. For this record DFT relaxed all but the 40 held atoms of the slab's 135 (Zr₂₇F₁₀₈), in a periodic cell of 12.59 by 15.35 Å at 112° (1.80 nm²) that is 30 Å high.", "dft": "Plane-wave PAW DFT in our DFT code, with a cutoff of 570 eV (around which the plane waves fade out), the Γ point alone, Gaussian smearing of 0.02 eV and a dipole correction. Each gas is one molecule in a box, at the same cutoff. Structures were converged on r²SCAN+rVV10's own forces, to 0.03 eV/Å unless a doubt says otherwise, by our optimiser, in which a learned potential only chooses the next point. Each energy is then a single point with a search for lower electronic states, magnetic ones included. The values in HSE06-D3(BJ), rev-vdW-DF2, RPBE and ωB97M-V are such single points on r²SCAN+rVV10's structures, and not those methods' own minima or saddles. RPBE has no dispersion term, so can put a state that dispersion binds, as it does a large adsorbed molecule, far too high.", "search": "Each changed surface was searched with the potential PET-MAD-S 1.6, learned from r²SCAN without spin, with D3(BJ) added, in 432 to 480 relaxations from random starts, short hot dynamics, ligands placed anew and hops of anions. Only forms in which every ligand is whole and bonded to the reacting atom, and no other metal atom has moved by over 1.6 Å, were counted. Those counts include a deeper search, from new starts and with more moves of anions, for the surface with 3 Br on its Zr atom and 3 F fewer, the surface with 4 Br on its Zr atom and 4 F fewer and the surface without its Zr atom and 4 F. The vacancy was also searched without the limit on moves, which gained 0.1 eV at most. Molecules' shapes and spins were searched with the learned potential OrbMol-v2. DFT relaxed the lowest one or few of each, and its own lowest is given. A lower form may exist.", "crystal": "The bulk crystal is ZrF₄ in the space group C2/c, relaxed in r²SCAN+rVV10, with a 3×3×4 mesh of k-points."}, "known_errors": ["This sort missed our check against the temperatures at which chlorosilanes and TiCl₄ begin to etch fluoride powders, which tests only an order. Over 17 cases, the energy of an atom's whole removal from one flat face in r²SCAN+rVV10 put 28 of 38 like pairs (74%) in the measured order, where the mark was 75% and chance gives 50%. Those cases rest on seven slabs, and no other ligand or sort of surface was tested.", "A search with twice the effort and another seed led DFT to a form of one of the changed surfaces over 0.1 eV lower in 11 of 46 repeated cases (by up to 1.33 eV). Those repeats were made without any deeper search. On halides, slabs with 1.5 to 2.1 times the atoms changed 12 cases' energies by 0.076 eV on average (2.1% of their mean size), and by at most 0.22. VASP, on the same structures and where it found the same total moments, changed 26 cases' energies by 0.035 eV on average (1.3% of their mean size), and by at most 0.18. A finer k-mesh changed 24 cases' energies by 0.007 eV on average (0.2% of their mean size), and by at most 0.08.", "With two or more ligands on the atom, one search alone can miss a far lower form. ", "Molecules and crystals passed our check of the changes between like cases, against measured or tabulated enthalpies, which include the vibrations that these energies lack. r²SCAN+rVV10's mean errors, with their shares of the enthalpies' mean size, were 0.17 eV (5%) for 19 sublimations of halides, 0.10 eV (9%) for 13 gaseous dimers and adducts, 0.31 eV (33%) for 9 gas reactions that each exchange two to four F for Cl (half of it from InF₃ alone) and 0.33 eV (35%) for 4 reactions that form gaseous acetylacetonates. In the first two groups its values mostly lie above the enthalpies. On r²SCAN+rVV10's structures the four shares were 4, 8, 50 and 52% in HSE06-D3(BJ); 11, 10, 39 and 46% in rev-vdW-DF2; 43, 42, 41 and 53% in RPBE; 4, 5, 35 and 24% in ωB97M-V.", "Energies are electronic ones, extrapolated to no smearing, with no zero-point, thermal or entropy terms and no spin–orbit coupling. They hold for this slab and coverage, and the slab's size wasn't varied for this case.", "These are differences between minima. No barrier was calculated, nor any decomposition of the ligands, and each gas is the one written molecule, though some would condense or form larger ones."], "values": [{"quantity": "energy to take up the last ligand from its acid", "definition": "[the surface with 3 Br on its Zr atom and 3 F fewer] + HBr → [the surface with 4 Br on its Zr atom and 4 F fewer] + HF", "eV": {"r²SCAN+rVV10": 0.86, "HSE06-D3(BJ)": 0.75, "rev-vdW-DF2": 0.94, "RPBE": 1.41, "ωB97M-V": 0.82}, "agreement": "The 4 methods with dispersion agree on the sign, and span 0.19 eV, or 22% of r²SCAN+rVV10's value. RPBE, without dispersion, has the same sign as r²SCAN+rVV10."}, {"quantity": "energy for the atom to leave with its ligands", "definition": "[the surface with 4 Br on its Zr atom and 4 F fewer] → [the surface without its Zr atom and 4 F] + ZrBr₄", "eV": {"r²SCAN+rVV10": 1.26, "HSE06-D3(BJ)": 1.23, "rev-vdW-DF2": 0.53, "RPBE": -1.85, "ωB97M-V": 1.37}, "agreement": "The 4 methods with dispersion agree on the sign, and span 0.84 eV, or 67% of r²SCAN+rVV10's value. RPBE, without dispersion, has the opposite sign to r²SCAN+rVV10."}, {"quantity": "energy for the atom to leave as its plain halide", "definition": "[the starting surface] → [the surface without its Zr atom and 4 F] + ZrF₄", "eV": {"r²SCAN+rVV10": 2.75, "HSE06-D3(BJ)": 2.41, "rev-vdW-DF2": 2.02, "RPBE": 0.52, "ωB97M-V": 2.74}, "agreement": "The 4 methods with dispersion agree on the sign, and span 0.73 eV, or 27% of r²SCAN+rVV10's value. RPBE, without dispersion, has the same sign as r²SCAN+rVV10."}, {"quantity": "energy of the whole removal from this site", "definition": "[the starting surface] + 4 HBr → [the surface without its Zr atom and 4 F] + ZrBr₄ + 4 HF", "eV": {"r²SCAN+rVV10": 3.44, "HSE06-D3(BJ)": 2.82, "rev-vdW-DF2": 2.87, "RPBE": 1.46, "ωB97M-V": 3.59}, "agreement": "The 4 methods with dispersion agree on the sign, and span 0.77 eV, or 22% of r²SCAN+rVV10's value. RPBE, without dispersion, has the same sign as r²SCAN+rVV10."}, {"quantity": "energy of the whole removal from the bulk crystal", "definition": "[one Zr atom's share of the bulk crystal] + 4 HBr → ZrBr₄ + 4 HF", "eV": {"r²SCAN+rVV10": 3.28, "HSE06-D3(BJ)": 2.69, "rev-vdW-DF2": 2.74, "RPBE": 1.31, "ωB97M-V": 3.47}, "agreement": "The 4 methods with dispersion agree on the sign, and span 0.78 eV, or 24% of r²SCAN+rVV10's value. RPBE, without dispersion, has the same sign as r²SCAN+rVV10."}, {"quantity": "energy to take up the last ligand from another reagent", "definition": "[the surface with 3 Br on its Zr atom and 3 F fewer] + SiBr₄ → [the surface with 4 Br on its Zr atom and 4 F fewer] + SiFBr₃", "eV": {"r²SCAN+rVV10": 0.31, "HSE06-D3(BJ)": 0.34, "rev-vdW-DF2": 0.46, "RPBE": 0.96, "ωB97M-V": 0.29}, "agreement": "The 4 methods with dispersion agree on the sign, and span 0.17 eV, or 55% of r²SCAN+rVV10's value. RPBE, without dispersion, has the same sign as r²SCAN+rVV10."}, {"quantity": "energy of the whole removal from this site by that reagent", "definition": "[the starting surface] + 4 SiBr₄ → [the surface without its Zr atom and 4 F] + ZrBr₄ + 4 SiFBr₃", "eV": {"r²SCAN+rVV10": 1.24, "HSE06-D3(BJ)": 1.21, "rev-vdW-DF2": 0.95, "RPBE": -0.37, "ωB97M-V": 1.45}, "agreement": "The 4 methods with dispersion agree on the sign, and span 0.50 eV, or 40% of r²SCAN+rVV10's value. RPBE, without dispersion, has the opposite sign to r²SCAN+rVV10."}], "notes": ["In the search for the surface with 3 Br on its Zr atom and 3 F fewer, the learned potential met a form 0.17 eV below its own lowest, in which a ligand was no longer bonded to the reacting atom, and which DFT didn't calculate. That form was passed over, so the state may be metastable.", "In the search for the surface with 4 Br on its Zr atom and 4 F fewer, the learned potential met a form 0.46 eV below its own lowest, in which a ligand was no longer bonded to the reacting atom, and which DFT didn't calculate. That form was passed over, so the state may be metastable."], "states": {"about": "All of these are r²SCAN+rVV10's, unless a key names another method. An atom's number is its place in the cell, and a bonded neighbour is any atom within about 1.3 times the sum of the covalent radii. A slab's gap and edges are those of the whole thin slab at its k-points, surface states and underside included, so they aren't the material's own. Where a molecule has no bound empty level, its LUMO is a state of its box. The dipole is the whole cell's, and is positive where its positive end is on top. Numbers differ from state to state. Positions are those of the reacting atom, its ligands and their bonded neighbours, or of the atoms around a vacancy, with the vacuum along +z.", "each": [{"state": "the starting surface", "formula": "Zr₂₇F₁₀₈", "bonded_neighbours_Å": {"Zr17": "F112 1.88, F49 1.99, F70 2.06, F61 2.09, F73 2.10, F77 2.11"}, "bonds_that_tie_it_to_the_surface_Å": {"Zr17": [1.99, 2.06, 2.09, 2.1, 2.11]}, "bader_charges_e": {"Zr17": 2.89}, "gap_eV": {"r²SCAN+rVV10": 5.53, "HSE06-D3(BJ)": 7.02}, "band_edges_from_the_vacuum_eV": {"r²SCAN+rVV10": {"highest_filled": -10.1, "lowest_empty": -4.57}, "HSE06-D3(BJ)": {"highest_filled": -11.23, "lowest_empty": -4.21}}, "dipole_e_Å": 0.5, "positions_Å": "Zr17 1.14 2.70 14.74; F49 -0.49 1.56 14.67; F61 -0.09 4.36 14.44; F70 2.49 1.14 14.52; F73 2.74 4.02 14.41; F77 0.91 2.79 12.64; F112 1.22 2.90 16.60"}, {"state": "the surface with 3 Br on its Zr atom and 3 F fewer", "formula": "Zr₂₇Br₃F₁₀₅", "other_starts_relaxed_by_dft_lie_higher_by_eV": [0.09, 0.12, 0.35], "bonded_neighbours_Å": {"Zr17": "F69 2.07, F72 2.08, F75 2.08, Br134 2.49, Br133 2.60, Br135 2.68"}, "bonds_that_tie_it_to_the_surface_Å": {"Zr17": [2.07, 2.08, 2.08]}, "ligands'_bonds_to_metal_atoms_Å": ["Br: Br133–Zr5 2.92, Br133–Zr17 2.60", "Br: Br134–Zr17 2.49", "Br: Br135–Zr11 2.84, Br135–Zr17 2.68"], "rise_from_its_starting_place_Å": 0.27, "bader_charges_e": {"Zr17": 2.58, "Br133": -0.56, "Br134": -0.52, "Br135": -0.59, "sum over the ligands": -1.67}, "gap_eV": {"r²SCAN+rVV10": 3.6, "HSE06-D3(BJ)": 4.53}, "dipole_e_Å": 0.46}, {"state": "the surface with 4 Br on its Zr atom and 4 F fewer", "formula": "Zr₂₇Br₄F₁₀₄", "other_starts_relaxed_by_dft_lie_higher_by_eV": [0.08, 0.17, 0.25], "bonded_neighbours_Å": {"Zr17": "F49 2.05, F75 2.07, F70 2.10, Br133 2.48, Br135 2.79, Br132 2.83, Br134 2.89"}, "bonds_that_tie_it_to_the_surface_Å": {"Zr17": [2.05, 2.07, 2.1]}, "ligands'_bonds_to_metal_atoms_Å": ["Br: Br132–Zr10 2.70, Br132–Zr17 2.83", "Br: Br133–Zr17 2.48", "Br: Br134–Zr17 2.89, Br134–Zr20 2.75", "Br: Br135–Zr11 2.75, Br135–Zr17 2.79"], "rise_from_its_starting_place_Å": 0.33, "bader_charges_e": {"Zr17": 2.56, "Br132": -0.58, "Br133": -0.51, "Br134": -0.56, "Br135": -0.58, "sum over the ligands": -2.23}, "gap_eV": {"r²SCAN+rVV10": 3.09, "HSE06-D3(BJ)": 4.01}, "band_edges_from_the_vacuum_eV": {"r²SCAN+rVV10": {"highest_filled": -7.8, "lowest_empty": -4.71}, "HSE06-D3(BJ)": {"highest_filled": -8.38, "lowest_empty": -4.37}}, "dipole_e_Å": 0.41, "positions_Å": "Zr10 4.12 5.85 14.12; Zr11 -1.86 5.19 13.36; Zr17 0.96 1.92 15.06; Zr20 0.55 -1.53 12.49; F49 -1.03 1.47 14.83; F70 2.75 0.91 14.61; F75 0.75 2.41 13.06; Br132 3.24 3.58 15.27; Br133 0.98 1.80 17.55; Br134 0.71 -0.96 15.18; Br135 -0.08 4.50 15.33"}, {"state": "HBr", "formula": "HBr", "bonded_neighbours_Å": {"H1": "Br2 1.42"}, "bader_charges_e": {"H1": 0.13, "Br2": -0.13}}, {"state": "HF", "formula": "HF", "bonded_neighbours_Å": {"H1": "F2 0.92"}, "bader_charges_e": {"H1": 0.72, "F2": -0.72}}, {"state": "the surface without its Zr atom and 4 F", "formula": "Zr₂₆F₁₀₄", "other_starts_relaxed_by_dft_lie_higher_by_eV": [0.15, 0.15, 0.18, 0.33], "bonded_neighbours_Å": {"F58": "Zr11 1.89", "F73": "Zr9 2.07, Zr12 2.27", "F67": "Zr14 1.88", "F107": "Zr10 1.88", "Zr11": "F58 1.89, F71 2.02, F105 2.02, F70 2.05, F44 2.08, F59 2.09", "Zr10": "F107 1.88, F55 2.07, F75 2.08, F56 2.09, F57 2.11, F52 2.13, F110 2.28", "Zr5": "F113 1.87, F95 1.99, F102 2.05, F40 2.07, F38 2.07, F94 2.14", "Zr12": "8 F at 2.07 to 2.27"}, "gap_eV": {"r²SCAN+rVV10": 5.57, "HSE06-D3(BJ)": 7.06}, "dipole_e_Å": 0.59, "positions_Å": "Zr5 -2.68 0.66 13.76; Zr10 4.08 5.87 13.94; Zr11 -1.80 5.21 13.11; Zr12 3.36 3.15 10.77; F58 -1.34 3.99 14.48; F67 3.82 1.12 14.95; F73 1.38 3.25 11.87; F107 3.25 5.22 15.50"}, {"state": "ZrBr₄", "formula": "ZrBr₄", "bonded_neighbours_Å": {"Zr1": "Br4 2.47, Br3 2.47, Br2 2.47, Br5 2.47"}, "bader_charges_e": {"Zr1": 2.18, "Br2": -0.55, "Br3": -0.55, "Br4": -0.55, "Br5": -0.55}, "homo_lumo_gap_eV": {"r²SCAN+rVV10": 4.49, "HSE06-D3(BJ)": 5.26}, "positions_Å": "Zr1 8.51 8.47 7.66; Br2 8.68 9.46 9.92; Br3 9.40 6.17 7.70; Br4 9.83 9.84 6.08; Br5 6.15 8.44 6.95"}, {"state": "ZrF₄", "formula": "ZrF₄", "bonded_neighbours_Å": {"Zr1": "F5 1.90, F3 1.90, F2 1.90, F4 1.90"}, "bader_charges_e": {"Zr1": 2.75, "F5": -0.69}}, {"state": "SiBr₄", "formula": "SiBr₄", "bonded_neighbours_Å": {"Si1": "Br4 2.19, Br3 2.19, Br5 2.19, Br2 2.19"}, "bader_charges_e": {"Si1": 2.72, "Br5": -0.68}}, {"state": "SiFBr₃", "formula": "SiBr₃F", "bonded_neighbours_Å": {"Si1": "F2 1.58, Br3 2.18, Br4 2.18, Br5 2.18"}, "bader_charges_e": {"Si1": 2.94, "F2": -0.86, "Br5": -0.69}}]}, "run_times": ["r²SCAN+rVV10 relaxation in our DFT code, with the learned potential PET-MAD choosing the steps, 19 runs (130 to 135 atoms): 48 to 155 s each on 16 vCPUs (AMD EPYC, Intel Xeon).", "r²SCAN+rVV10 single point in our DFT code, with a search for lower electronic states, 19 runs (130 to 135 atoms): 89 to 974 s each on 16 vCPUs (AMD EPYC, Intel Xeon).", "search for low forms with the learned potential PET-MAD and D3(BJ), 11 runs (130 to 135 atoms): 1,702 to 3,834 s each on 16 vCPUs (AMD EPYC, Intel Xeon).", "search for low forms with the learned potential PET-MAD and D3(BJ) (135 atoms): 2,997 s on 32 vCPUs (AMD EPYC).", "rev-vdW-DF2 single point in our DFT code, with a search for lower electronic states, 5 runs (130 to 135 atoms): 48 to 196 s each on 16 vCPUs (AMD EPYC, Intel Xeon, Intel Xeon Platinum 8259CL).", "RPBE single point in our DFT code, with a search for lower electronic states, 5 runs (130 to 135 atoms): 39 to 125 s each on 16 vCPUs (AMD EPYC, AMD EPYC 9755, Intel Xeon).", "HSE06-D3(BJ) single point in our DFT code, with a search for lower electronic states, 3 runs (130 to 135 atoms): 20 to 23 s each on one H200.", "ωB97M-V single point in our DFT code, with a search for lower electronic states, 3 runs (135 atoms): 58 to 66 s each on one H100.", "HSE06-D3(BJ) single point in our DFT code, with a search for lower electronic states, 2 runs (135 atoms): 21 s each on one H100.", "search for a molecule's low forms with the learned potential OrbMol-v2, 6 runs (2 to 5 atoms): 9 to 16 s each on 8 vCPUs (AMD EPYC, Intel Xeon).", "r²SCAN+rVV10 relaxation of a molecule in our DFT code, with the learned potential OrbMol-v2 choosing the steps, 6 runs (2 to 5 atoms): 12 to 23 s each on 16 vCPUs (AMD EPYC, Intel Xeon).", "r²SCAN+rVV10 single point of a molecule in our DFT code, with a search for lower electronic states, 6 runs (2 to 5 atoms): 32 to 78 s each on 8 vCPUs (AMD EPYC, Intel Xeon).", "rev-vdW-DF2 single point of a molecule in our DFT code, with a search for lower electronic states, 6 runs (2 to 5 atoms): 18 to 37 s each on 8 vCPUs (AMD EPYC, Intel Xeon).", "RPBE single point of a molecule in our DFT code, with a search for lower electronic states, 6 runs (2 to 5 atoms): 9 to 19 s each on 8 vCPUs (AMD EPYC, Intel Xeon).", "HSE06-D3(BJ) single point of a molecule in our DFT code, with a search for lower electronic states, 2 runs (2 atoms): 19 to 21 s each on 8 vCPUs (AMD EPYC).", "ωB97M-V single point of a molecule in our DFT code, with a search for lower electronic states, 2 runs (2 atoms): 59 to 66 s each on 8 vCPUs (AMD EPYC).", "ωB97M-V single point in our DFT code, with a search for lower electronic states, 2 runs (130 atoms): 57 to 63 s each on one H200.", "HSE06-D3(BJ) single point of a molecule in our DFT code, with a search for lower electronic states (5 atoms): 24 s on 16 vCPUs (AMD EPYC).", "ωB97M-V single point of a molecule in our DFT code, with a search for lower electronic states (5 atoms): 110 s on 16 vCPUs (Intel Xeon).", "HSE06-D3(BJ) single point of a molecule in our DFT code, with a search for lower electronic states, 3 runs (5 atoms): 11 to 12 s each on one H200.", "ωB97M-V single point of a molecule in our DFT code, with a search for lower electronic states, 2 runs (5 atoms): 14 to 17 s each on one H200.", "ωB97M-V single point of a molecule in our DFT code, with a search for lower electronic states (5 atoms): 17 s on one H100.", "r²SCAN+rVV10 single point of the bulk crystal in our DFT code, with a search for lower electronic states (30 atoms): 18 s on 16 vCPUs (AMD EPYC).", "rev-vdW-DF2 single point of the bulk crystal in our DFT code, with a search for lower electronic states (30 atoms): 11 s on 16 vCPUs (AMD EPYC).", "RPBE single point of the bulk crystal in our DFT code, with a search for lower electronic states (30 atoms): 10 s on 16 vCPUs (AMD EPYC).", "HSE06-D3(BJ) single point of the bulk crystal in our DFT code, with a search for lower electronic states (30 atoms): 23 s on one H200.", "ωB97M-V single point of the bulk crystal in our DFT code, with a search for lower electronic states (30 atoms): 36 s on one H200."]}